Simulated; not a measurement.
{"series": "On InF₃(01-12), MCl₃ hands one Cl to one In atom, and leaves with one of the surface's halogen atoms", "what_changes": "the central atom M", "about": "These values are gathered from the members' own records, and the series may have further members that aren't given here. A pair of members is compared in the methods that have both. The methods disagree on it if two put it in opposite orders, each by more than any stated margin, and it's otherwise too close to tell if one is within that margin. Signs are counted likewise. A percentage is null where the mean size is within the margin. Agreement between methods doesn't show that they're right.", "quantities": [{"quantity": "the barrier from the lowest earlier minimum on the surface to the saddle, in eV", "methods_and_checks": ["A model of a step in thermal atomic layer etching. Materials and reagents are varied systematically, so this pair needn't be a known or workable etch. A star marks what is bound to the surface. Each gas is the one written molecule, though some would condense or form dimers, as those of Al and Ga do strongly. Plane-wave PAW DFT on slabs in the DFT code, with no zero-point terms. A learned potential proposed the structures, r²SCAN+rVV10 converged them, and any other method is a single point on those. This sort missed our check against the temperatures at which chlorosilanes begin to exchange Cl for F on fluoride powders, which tests only an order. Over 14 cases, the path's highest point over the free reagent in r²SCAN+rVV10 put 16 of 22 like pairs (73%) in the measured order, where the mark was 75% and chance gives 50%. No other reagent or sort of surface was tested. Si(CH₃)₄, which doesn't react, lay above SiCl₄ on 5 of the 5 fluorides that have both values, where the mark was 5 of 6. No single step's measured barrier was found. RPBE has no dispersion term, so can put a state that dispersion binds, as it does a large adsorbed molecule, far too high. The methods' agreement is therefore also counted without it. A search with twice the effort and another seed led DFT to a highest saddle or a product over 0.1 eV lower in 8 of 28 repeated cases (by up to 1.19 eV), and to another sort of outcome in 3. On bare oxides alone, it found a lower one in 4 of 7. "], "members": [{"member": "Al", "note": "F* + AlCl₃ → Cl* + AlFCl₂. Al goes to a bridging F that isn't bonded to that In atom. The Al–F bond is already made at the path's start, and its forming may have a barrier. In r²SCAN+rVV10 this path's own products lie 1.4 eV above the saddle. In r²SCAN+rVV10 another proposed path, which wasn't followed, has a saddle 0.3 eV lower. Its own record lists a doubt.", "r²SCAN+rVV10": 0.61, "HSE06-D3(BJ)": 0.65, "rev-vdW-DF2": 0.59, "RPBE": 0.63, "ωB97M-V": 0.57}, {"member": "B", "note": "F* + BCl₃ → Cl* + BFCl₂. B goes to a bridging F of the same In atom. DFT also followed a path whose top lies 0.59 eV lower. Its own record lists a doubt. Its saddle is very loose, or another motion's.", "r²SCAN+rVV10": 0.15, "HSE06-D3(BJ)": 0.17, "rev-vdW-DF2": 0.13, "RPBE": 0.03, "ωB97M-V": 0.12}, {"member": "Ga", "note": "F* + GaCl₃ → Cl* + GaFCl₂. Ga goes to a bridging F of the same In atom. The Ga–F bond is already made at the path's start, and its forming may have a barrier. In r²SCAN+rVV10 this path's own products lie 1.1 eV above the saddle. No path was converged up to one of its minima, so a higher saddle may lie there. Its own record lists a doubt.", "r²SCAN+rVV10": 0.74, "HSE06-D3(BJ)": 0.85, "rev-vdW-DF2": 0.76, "RPBE": 1.09, "ωB97M-V": 0.75}], "agreement": {"margin": 0.03, "all methods but RPBE": {"on_each_member's_sign": {"agree": 3, "disagree": 0}, "on_each_pair's_order": {"agree": 3, "disagree": 0}}, "all methods": {"on_each_member's_sign": {"agree": 2, "disagree": 0, "too_close_to_tell": 1}, "on_each_pair's_order": {"agree": 3, "disagree": 0}}, "HSE06-D3(BJ) against r²SCAN+rVV10": {"on_each_member's_sign": {"agree": 3, "disagree": 0}, "on_each_pair's_order": {"agree": 3, "disagree": 0}, "mean_difference": 0.0567, "mean_absolute_difference_as_percent_of_the_mean_size": 11.3, "mean_absolute_difference_in_changes_between_members_as_percent_of_their_mean_size": 15.3}, "rev-vdW-DF2 against r²SCAN+rVV10": {"on_each_member's_sign": {"agree": 3, "disagree": 0}, "on_each_pair's_order": {"agree": 3, "disagree": 0}, "mean_difference": -0.00667, "mean_absolute_difference_as_percent_of_the_mean_size": 4.0, "mean_absolute_difference_in_changes_between_members_as_percent_of_their_mean_size": 6.8}, "ωB97M-V against r²SCAN+rVV10": {"on_each_member's_sign": {"agree": 3, "disagree": 0}, "on_each_pair's_order": {"agree": 3, "disagree": 0}, "mean_difference": -0.02, "mean_absolute_difference_as_percent_of_the_mean_size": 5.3, "mean_absolute_difference_in_changes_between_members_as_percent_of_their_mean_size": 8.5}, "RPBE against r²SCAN+rVV10": {"on_each_member's_sign": {"agree": 2, "disagree": 0, "too_close_to_tell": 1}, "on_each_pair's_order": {"agree": 3, "disagree": 0}, "mean_difference": 0.0833, "mean_absolute_difference_as_percent_of_the_mean_size": 32.7, "mean_absolute_difference_in_changes_between_members_as_percent_of_their_mean_size": 79.7}}}, {"quantity": "the largest rise on the whole way from the reactants to the products, any desorption included, in eV", "methods_and_checks": ["A model of a step in thermal atomic layer etching. Materials and reagents are varied systematically, so this pair needn't be a known or workable etch. A star marks what is bound to the surface. Each gas is the one written molecule, though some would condense or form dimers, as those of Al and Ga do strongly. Plane-wave PAW DFT on slabs in the DFT code, with no zero-point terms. A learned potential proposed the structures, r²SCAN+rVV10 converged them, and any other method is a single point on those. This sort missed our check against the temperatures at which chlorosilanes begin to exchange Cl for F on fluoride powders, which tests only an order. Over 14 cases, the path's highest point over the free reagent in r²SCAN+rVV10 put 16 of 22 like pairs (73%) in the measured order, where the mark was 75% and chance gives 50%. No other reagent or sort of surface was tested. Si(CH₃)₄, which doesn't react, lay above SiCl₄ on 5 of the 5 fluorides that have both values, where the mark was 5 of 6. No single step's measured barrier was found. RPBE has no dispersion term, so can put a state that dispersion binds, as it does a large adsorbed molecule, far too high. The methods' agreement is therefore also counted without it. A search with twice the effort and another seed led DFT to a highest saddle or a product over 0.1 eV lower in 8 of 28 repeated cases (by up to 1.19 eV), and to another sort of outcome in 3. On bare oxides alone, it found a lower one in 4 of 7. "], "members": [{"member": "Al", "note": "F* + AlCl₃ → Cl* + AlFCl₂. Al goes to a bridging F that isn't bonded to that In atom. The Al–F bond is already made at the path's start, and its forming may have a barrier. In r²SCAN+rVV10 this path's own products lie 1.4 eV above the saddle. In r²SCAN+rVV10 another proposed path, which wasn't followed, has a saddle 0.3 eV lower. In r²SCAN+rVV10 it is the leaving molecule's desorption (with any later settling of the surface), after the exchange, from the most strongly bound state that a separate search found, into which no path was calculated. Along the path alone it's 1.98 eV. Its own record lists a doubt.", "r²SCAN+rVV10": 2.67, "HSE06-D3(BJ)": 2.5, "rev-vdW-DF2": 2.28, "RPBE": 1.25, "ωB97M-V": 2.55}, {"member": "B", "note": "F* + BCl₃ → Cl* + BFCl₂. B goes to a bridging F of the same In atom. DFT also followed a path whose top lies 0.59 eV lower. In r²SCAN+rVV10 it is the leaving molecule's desorption (with any later settling of the surface), after the exchange, from the most strongly bound state that a separate search found, into which no path was calculated. Along the path alone it's 0.33 eV. Its own record lists a doubt.", "r²SCAN+rVV10": 1.25, "HSE06-D3(BJ)": 1.24, "rev-vdW-DF2": 1.06, "RPBE": 0.4, "ωB97M-V": 1.21}, {"member": "Ga", "note": "F* + GaCl₃ → Cl* + GaFCl₂. Ga goes to a bridging F of the same In atom. The Ga–F bond is already made at the path's start, and its forming may have a barrier. In r²SCAN+rVV10 this path's own products lie 1.1 eV above the saddle. No path was converged up to one of its minima, so a higher saddle may lie there. In r²SCAN+rVV10 it is the leaving molecule's desorption (with any later settling of the surface), after the exchange, from the most strongly bound state that a separate search found, into which no path was calculated. Along the path alone it's 1.85 eV. Its own record lists a doubt.", "r²SCAN+rVV10": 2.23, "HSE06-D3(BJ)": 2.17, "rev-vdW-DF2": 1.86, "RPBE": 1.22, "ωB97M-V": 2.17}], "agreement": {"margin": 0.03, "all methods but RPBE": {"on_each_member's_sign": {"agree": 3, "disagree": 0}, "on_each_pair's_order": {"agree": 3, "disagree": 0}}, "all methods": {"on_each_member's_sign": {"agree": 3, "disagree": 0}, "on_each_pair's_order": {"agree": 2, "disagree": 0, "too_close_to_tell": 1}}, "HSE06-D3(BJ) against r²SCAN+rVV10": {"on_each_member's_sign": {"agree": 3, "disagree": 0}, "on_each_pair's_order": {"agree": 3, "disagree": 0}, "mean_difference": -0.08, "mean_absolute_difference_as_percent_of_the_mean_size": 3.9, "mean_absolute_difference_in_changes_between_members_as_percent_of_their_mean_size": 11.3}, "rev-vdW-DF2 against r²SCAN+rVV10": {"on_each_member's_sign": {"agree": 3, "disagree": 0}, "on_each_pair's_order": {"agree": 3, "disagree": 0}, "mean_difference": -0.317, "mean_absolute_difference_as_percent_of_the_mean_size": 15.4, "mean_absolute_difference_in_changes_between_members_as_percent_of_their_mean_size": 14.1}, "ωB97M-V against r²SCAN+rVV10": {"on_each_member's_sign": {"agree": 3, "disagree": 0}, "on_each_pair's_order": {"agree": 3, "disagree": 0}, "mean_difference": -0.0733, "mean_absolute_difference_as_percent_of_the_mean_size": 3.6, "mean_absolute_difference_in_changes_between_members_as_percent_of_their_mean_size": 5.6}, "RPBE against r²SCAN+rVV10": {"on_each_member's_sign": {"agree": 3, "disagree": 0}, "on_each_pair's_order": {"agree": 2, "disagree": 0, "too_close_to_tell": 1}, "mean_difference": -1.09, "mean_absolute_difference_as_percent_of_the_mean_size": 53.3, "mean_absolute_difference_in_changes_between_members_as_percent_of_their_mean_size": 40.1}}}, {"quantity": "the saddle's energy from the gas, in eV", "methods_and_checks": ["A model of a step in thermal atomic layer etching. Materials and reagents are varied systematically, so this pair needn't be a known or workable etch. A star marks what is bound to the surface. Each gas is the one written molecule, though some would condense or form dimers, as those of Al and Ga do strongly. Plane-wave PAW DFT on slabs in the DFT code, with no zero-point terms. A learned potential proposed the structures, r²SCAN+rVV10 converged them, and any other method is a single point on those. This sort missed our check against the temperatures at which chlorosilanes begin to exchange Cl for F on fluoride powders, which tests only an order. Over 14 cases, the path's highest point over the free reagent in r²SCAN+rVV10 put 16 of 22 like pairs (73%) in the measured order, where the mark was 75% and chance gives 50%. No other reagent or sort of surface was tested. Si(CH₃)₄, which doesn't react, lay above SiCl₄ on 5 of the 5 fluorides that have both values, where the mark was 5 of 6. No single step's measured barrier was found. RPBE has no dispersion term, so can put a state that dispersion binds, as it does a large adsorbed molecule, far too high. The methods' agreement is therefore also counted without it. A search with twice the effort and another seed led DFT to a highest saddle or a product over 0.1 eV lower in 8 of 28 repeated cases (by up to 1.19 eV), and to another sort of outcome in 3. On bare oxides alone, it found a lower one in 4 of 7. "], "members": [{"member": "Al", "note": "F* + AlCl₃ → Cl* + AlFCl₂. Al goes to a bridging F that isn't bonded to that In atom. The Al–F bond is already made at the path's start, and its forming may have a barrier. In r²SCAN+rVV10 this path's own products lie 1.4 eV above the saddle. In r²SCAN+rVV10 another proposed path, which wasn't followed, has a saddle 0.3 eV lower. Its own record lists a doubt.", "r²SCAN+rVV10": -1.91, "HSE06-D3(BJ)": -1.77, "rev-vdW-DF2": -1.63, "RPBE": -0.48, "ωB97M-V": -1.85}, {"member": "B", "note": "F* + BCl₃ → Cl* + BFCl₂. B goes to a bridging F of the same In atom. DFT also followed a path whose top lies 0.59 eV lower. Its own record lists a doubt.", "r²SCAN+rVV10": -0.39, "HSE06-D3(BJ)": -0.35, "rev-vdW-DF2": -0.25, "RPBE": 0.36, "ωB97M-V": -0.38}, {"member": "Ga", "note": "F* + GaCl₃ → Cl* + GaFCl₂. Ga goes to a bridging F of the same In atom. The Ga–F bond is already made at the path's start, and its forming may have a barrier. In r²SCAN+rVV10 this path's own products lie 1.1 eV above the saddle. No path was converged up to one of its minima, so a higher saddle may lie there. Its own record lists a doubt.", "r²SCAN+rVV10": -1.07, "HSE06-D3(BJ)": -0.85, "rev-vdW-DF2": -0.72, "RPBE": 0.52, "ωB97M-V": -0.97}], "agreement": {"margin": 0.03, "all methods but RPBE": {"on_each_member's_sign": {"agree": 3, "disagree": 0}, "on_each_pair's_order": {"agree": 3, "disagree": 0}}, "all methods": {"on_each_member's_sign": {"agree": 1, "disagree": 2}, "on_each_pair's_order": {"agree": 2, "disagree": 1}}, "HSE06-D3(BJ) against r²SCAN+rVV10": {"on_each_member's_sign": {"agree": 3, "disagree": 0}, "on_each_pair's_order": {"agree": 3, "disagree": 0}, "mean_difference": 0.133, "mean_absolute_difference_as_percent_of_the_mean_size": 11.9, "mean_absolute_difference_in_changes_between_members_as_percent_of_their_mean_size": 11.8}, "rev-vdW-DF2 against r²SCAN+rVV10": {"on_each_member's_sign": {"agree": 3, "disagree": 0}, "on_each_pair's_order": {"agree": 3, "disagree": 0}, "mean_difference": 0.257, "mean_absolute_difference_as_percent_of_the_mean_size": 22.8, "mean_absolute_difference_in_changes_between_members_as_percent_of_their_mean_size": 13.8}, "ωB97M-V against r²SCAN+rVV10": {"on_each_member's_sign": {"agree": 3, "disagree": 0}, "on_each_pair's_order": {"agree": 3, "disagree": 0}, "mean_difference": 0.0567, "mean_absolute_difference_as_percent_of_the_mean_size": 5.0, "mean_absolute_difference_in_changes_between_members_as_percent_of_their_mean_size": 5.9}, "RPBE against r²SCAN+rVV10": {"on_each_member's_sign": {"agree": 1, "disagree": 2}, "on_each_pair's_order": {"agree": 2, "disagree": 1}, "mean_difference": 1.26, "mean_absolute_difference_as_percent_of_the_mean_size": 111.9, "mean_absolute_difference_in_changes_between_members_as_percent_of_their_mean_size": 55.3}}}, {"quantity": "the adsorption energy, in eV", "methods_and_checks": ["A model of a step in thermal atomic layer etching. Materials and reagents are varied systematically, so this pair needn't be a known or workable etch. A star marks what is bound to the surface. Each gas is the one written molecule, though some would condense or form dimers, as those of Al and Ga do strongly. Plane-wave PAW DFT on slabs in the DFT code, with no zero-point terms. A learned potential proposed the structures, r²SCAN+rVV10 converged them, and any other method is a single point on those. This sort missed our check against the temperatures at which chlorosilanes begin to exchange Cl for F on fluoride powders, which tests only an order. Over 14 cases, the path's highest point over the free reagent in r²SCAN+rVV10 put 16 of 22 like pairs (73%) in the measured order, where the mark was 75% and chance gives 50%. No other reagent or sort of surface was tested. Si(CH₃)₄, which doesn't react, lay above SiCl₄ on 5 of the 5 fluorides that have both values, where the mark was 5 of 6. No single step's measured barrier was found. RPBE has no dispersion term, so can put a state that dispersion binds, as it does a large adsorbed molecule, far too high. The methods' agreement is therefore also counted without it. A search with twice the effort and another seed led DFT to a highest saddle or a product over 0.1 eV lower in 8 of 28 repeated cases (by up to 1.19 eV), and to another sort of outcome in 3. On bare oxides alone, it found a lower one in 4 of 7. "], "members": [{"member": "Al", "note": "F* + AlCl₃ → Cl* + AlFCl₂. The gas is bound as an adduct, by its Al to the surface's F. Its own record lists a doubt.", "r²SCAN+rVV10": -2.53, "HSE06-D3(BJ)": -2.42, "rev-vdW-DF2": -2.22, "RPBE": -1.11, "ωB97M-V": -2.42}, {"member": "B", "note": "F* + BCl₃ → Cl* + BFCl₂. The gas is bound as an adduct, by its B to the surface's F. Its own record lists a doubt.", "r²SCAN+rVV10": -1.2, "HSE06-D3(BJ)": -1.23, "rev-vdW-DF2": -1.02, "RPBE": -0.3, "ωB97M-V": -1.2}, {"member": "Ga", "note": "F* + GaCl₃ → Cl* + GaFCl₂. The gas is bound as an adduct, by its Ga to the surface's F. Its own record lists a doubt.", "r²SCAN+rVV10": -1.81, "HSE06-D3(BJ)": -1.7, "rev-vdW-DF2": -1.47, "RPBE": -0.57, "ωB97M-V": -1.71}], "agreement": {"margin": 0.03, "all methods but RPBE": {"on_each_member's_sign": {"agree": 3, "disagree": 0}, "on_each_pair's_order": {"agree": 3, "disagree": 0}}, "all methods": {"on_each_member's_sign": {"agree": 3, "disagree": 0}, "on_each_pair's_order": {"agree": 3, "disagree": 0}}, "HSE06-D3(BJ) against r²SCAN+rVV10": {"on_each_member's_sign": {"agree": 3, "disagree": 0}, "on_each_pair's_order": {"agree": 3, "disagree": 0}, "mean_difference": 0.0633, "mean_absolute_difference_as_percent_of_the_mean_size": 4.5, "mean_absolute_difference_in_changes_between_members_as_percent_of_their_mean_size": 10.5}, "rev-vdW-DF2 against r²SCAN+rVV10": {"on_each_member's_sign": {"agree": 3, "disagree": 0}, "on_each_pair's_order": {"agree": 3, "disagree": 0}, "mean_difference": 0.277, "mean_absolute_difference_as_percent_of_the_mean_size": 15.0, "mean_absolute_difference_in_changes_between_members_as_percent_of_their_mean_size": 12.0}, "ωB97M-V against r²SCAN+rVV10": {"on_each_member's_sign": {"agree": 3, "disagree": 0}, "on_each_pair's_order": {"agree": 3, "disagree": 0}, "mean_difference": 0.07, "mean_absolute_difference_as_percent_of_the_mean_size": 3.8, "mean_absolute_difference_in_changes_between_members_as_percent_of_their_mean_size": 8.3}, "RPBE against r²SCAN+rVV10": {"on_each_member's_sign": {"agree": 3, "disagree": 0}, "on_each_pair's_order": {"agree": 3, "disagree": 0}, "mean_difference": 1.19, "mean_absolute_difference_as_percent_of_the_mean_size": 64.3, "mean_absolute_difference_in_changes_between_members_as_percent_of_their_mean_size": 39.1}}}, {"quantity": "the reaction energy, in eV", "methods_and_checks": ["A model of a step in thermal atomic layer etching. Materials and reagents are varied systematically, so this pair needn't be a known or workable etch. A star marks what is bound to the surface. Each gas is the one written molecule, though some would condense or form dimers, as those of Al and Ga do strongly. Plane-wave PAW DFT on slabs in the DFT code, with no zero-point terms. A learned potential proposed the structures, r²SCAN+rVV10 converged them, and any other method is a single point on those. This sort missed our check against the temperatures at which chlorosilanes begin to exchange Cl for F on fluoride powders, which tests only an order. Over 14 cases, the path's highest point over the free reagent in r²SCAN+rVV10 put 16 of 22 like pairs (73%) in the measured order, where the mark was 75% and chance gives 50%. No other reagent or sort of surface was tested. Si(CH₃)₄, which doesn't react, lay above SiCl₄ on 5 of the 5 fluorides that have both values, where the mark was 5 of 6. No single step's measured barrier was found. RPBE has no dispersion term, so can put a state that dispersion binds, as it does a large adsorbed molecule, far too high. The methods' agreement is therefore also counted without it. A search with twice the effort and another seed led DFT to a highest saddle or a product over 0.1 eV lower in 8 of 28 repeated cases (by up to 1.19 eV), and to another sort of outcome in 3. On bare oxides alone, it found a lower one in 4 of 7. "], "members": [{"member": "Al", "note": "F* + AlCl₃ → Cl* + AlFCl₂. Its own record lists a doubt.", "r²SCAN+rVV10": -0.55, "HSE06-D3(BJ)": -0.6, "rev-vdW-DF2": -0.59, "RPBE": -0.43, "ωB97M-V": -0.56}, {"member": "B", "note": "F* + BCl₃ → Cl* + BFCl₂. Its own record lists a doubt.", "r²SCAN+rVV10": -0.92, "HSE06-D3(BJ)": -0.98, "rev-vdW-DF2": -0.9, "RPBE": -0.75, "ωB97M-V": -0.95}, {"member": "Ga", "note": "F* + GaCl₃ → Cl* + GaFCl₂. Its own record lists a doubt.", "r²SCAN+rVV10": 0.03, "HSE06-D3(BJ)": -0.01, "rev-vdW-DF2": -0.01, "RPBE": 0.12, "ωB97M-V": 0.03}], "agreement": {"margin": 0.03, "all methods but RPBE": {"on_each_member's_sign": {"agree": 2, "disagree": 0, "too_close_to_tell": 1}, "on_each_pair's_order": {"agree": 3, "disagree": 0}}, "all methods": {"on_each_member's_sign": {"agree": 2, "disagree": 0, "too_close_to_tell": 1}, "on_each_pair's_order": {"agree": 3, "disagree": 0}}, "HSE06-D3(BJ) against r²SCAN+rVV10": {"on_each_member's_sign": {"agree": 2, "disagree": 0, "too_close_to_tell": 1}, "on_each_pair's_order": {"agree": 3, "disagree": 0}, "mean_difference": -0.05, "mean_absolute_difference_as_percent_of_the_mean_size": 10.0, "mean_absolute_difference_in_changes_between_members_as_percent_of_their_mean_size": 2.1}, "rev-vdW-DF2 against r²SCAN+rVV10": {"on_each_member's_sign": {"agree": 2, "disagree": 0, "too_close_to_tell": 1}, "on_each_pair's_order": {"agree": 3, "disagree": 0}, "mean_difference": -0.02, "mean_absolute_difference_as_percent_of_the_mean_size": 6.7, "mean_absolute_difference_in_changes_between_members_as_percent_of_their_mean_size": 6.3}, "ωB97M-V against r²SCAN+rVV10": {"on_each_member's_sign": {"agree": 2, "disagree": 0, "too_close_to_tell": 1}, "on_each_pair's_order": {"agree": 3, "disagree": 0}, "mean_difference": -0.0133, "mean_absolute_difference_as_percent_of_the_mean_size": 2.7, "mean_absolute_difference_in_changes_between_members_as_percent_of_their_mean_size": 3.2}, "RPBE against r²SCAN+rVV10": {"on_each_member's_sign": {"agree": 2, "disagree": 0, "too_close_to_tell": 1}, "on_each_pair's_order": {"agree": 3, "disagree": 0}, "mean_difference": 0.127, "mean_absolute_difference_as_percent_of_the_mean_size": 25.3, "mean_absolute_difference_in_changes_between_members_as_percent_of_their_mean_size": 8.4}}}]}